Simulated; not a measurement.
{"formula": "Sr8ZnBi5", "space_group": "I-4", "property": "plasma frequency and Fermi velocity", "method": {"name": "r²SCAN+rVV10", "program": "The DFT code and BoltzTraP2 26.3.1", "known_error": "In our tests on 28 metals, its plasma frequencies missed the measured ones by 13% in the median and were mostly too high, most of all in the magnets Fe and FeSn, at 1.7 and 2.6 times the measured."}, "notes": ["BoltzTraP2 interpolated the bands from 168 irreducible k-points. The sums over the Fermi surface are at 300 K, without spin–orbit coupling. The plasma frequency is Drude's, unscreened. All electrons are taken to have one mean free path λ, which isn't calculated. Correlations that make electrons heavier are left out.", "These are the figures of the magnetic order that is given, and can change much with that order.", "The remaining notes are on the crystal's structure and ground state.", "r²SCAN+rVV10 can give a metal moments that are too large, or that the real one lacks, and can choose the wrong order."], "caution": "Some of these results are doubtful; see the notes after them.", "values": {"plasma_frequency_eV": 0.75, "rms_fermi_velocity_1e5_m_per_s": 2.55, "resistivity_times_mean_free_path_1e-16_ohm_m2": 262, "lowest_plasma_frequency_eV": 0.74, "highest_plasma_frequency_eV": 0.78, "resistivity_times_mean_free_path_along_best_axis_1e-16_ohm_m2": 250, "resistivity_times_mean_free_path_along_worst_axis_1e-16_ohm_m2": 288, "spin_polarisation_of_current_percent": 100}, "structure": {"cell": {"a": 10.088, "c": 10.132}, "sites": [["Sr", "8g", 0.075, 0.3307, 0.9494], ["Sr", "8g", 0.0735, 0.1834, 0.3135], ["Zn", "2a", 0, 0, 0], ["Bi", "2c", 0, 0.5, 0.25], ["Bi", "8g", 0.1348, 0.2538, 0.6302]], "relaxed_in": "r²SCAN+rVV10", "starting_structure": "a calculated one from the Alexandria database"}, "ground_state": {"method": "r²SCAN+rVV10", "program": "dft", "energy_above_hull_meV_per_atom": 76, "magnetic_order": "ferromagnetic"}, "notes_on_the_results": {"notes": ["The plasma frequency is 0.74 eV in the ab plane and 0.78 along c, with a root mean square of 0.75.", "The resistivity times λ is 250 × 10⁻¹⁶ Ω m² in the ab plane and 288 along c, with a harmonic mean of 262.", "The mean plasma frequency is 0.75 eV for the majority spin and 0.01 eV for the minority spin, which add in squares. In these sums the two spins have 0.12 and 0.00 states per eV and atom. With one relaxation time, the current's spin polarisation is 100%, in favour of the majority spin.", "In this method it has few carriers, whose number rests on a slight overlap of the bands, so these figures are only rough."]}, "run_times": {"this_property": ["r²SCAN+rVV10 single point with band energies, 5 runs (14 atoms, 192 k-points, spin-polarised): from 29 s (bands at 32 k-points) to 6.6 min (bands at 320 k-points) on 16 vCPUs, summing to 18 min.", "BoltzTraP2, band interpolation and Boltzmann transport, 3 runs (14 atoms, 5 bands): from 2 s (32 irreducible k-points) to 2 s (168 irreducible k-points) on 4 vCPUs (Intel Xeon), summing to 6 s.", "Together these used 4.9 vCPU-hours."]}}